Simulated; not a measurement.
{"formula": "Rb4PbBr6", "space_group": "R-3c", "property": "dielectric response", "method": {"name": "r²SCAN perturbation theory for the field, and r²SCAN+rVV10 finite displacements for the vibrations, at 0 K", "program": "dft", "known_error": "In our tests of r²SCAN on salts of Pb or Bi, without spin–orbit coupling, the static permittivity was typically 17% from the measured one and up to 68% (12 crystals), and no electronic permittivity under 10 was compared with a measurement."}, "notes": ["The indices and the reflectance, at normal incidence, hold well below the gap and above the vibrations, and the polarisability is by Clausius and Mossotti's relation. A single permittivity is a mean over directions, and the single index and the reflectance follow from the mean electronic permittivity. The principal indices are listed lowest first, and the birefringence is their spread.", "Tensors have x along a and y in the plane of a and b, and a Born tensor is that of the atom at its site's listed position, with a row for each direction of the field. An element's sites are numbered in the structure's order.", "The listed frequencies are harmonic, at Γ and transverse, with each degenerate set given once. Stability away from Γ wasn't calculated.", "The remaining notes are on the crystal's structure and ground state.", "Without spin–orbit coupling, the gap in r²SCAN+rVV10 of a halide of Tl or Pb is typically about 10% too narrow.", "With spin–orbit coupling a gap in r²SCAN+rVV10 is usually too narrow, so it needn't be nearer the real one than the gap without."], "structure": {"cell": {"a": 13.19, "c": 16.374}, "sites": [["Rb", "6a", 0, 0, 0.25], ["Rb", "18e", 0.3823, 0, 0.25], ["Pb", "6b", 0, 0, 0], ["Br", "36f", 0.0338, 0.2004, 0.3931]], "relaxed_in": "r²SCAN+rVV10", "starting_structure": "a measured one from the Crystallography Open Database"}, "values": {"static_permittivity": 7.19, "electronic_permittivity": 2.99, "ionic_permittivity": 4.2, "refractive_index": 1.73, "principal_refractive_indices": [1.729, 1.729, 1.733], "birefringence": 0.005, "reflectance_below_the_gap": 0.072, "electronic_polarisability_Å3_per_formula_unit": 39.2, "static_permittivity_tensor": [[7.21, 0, 0], [0, 7.21, 0], [0, 0, 7.16]], "electronic_permittivity_tensor": [[2.99, 0, 0], [0, 2.99, 0], [0, 0, 3.0]], "born_charges_e": [{"site": "Rb1", "mean": 1.13, "tensor": [[0.92, 0, 0], [0, 0.92, 0], [0, 0, 1.54]]}, {"site": "Rb2", "mean": 1.23, "tensor": [[1.2, 0, 0], [0, 1.34, 0.18], [0, 0.14, 1.14]]}, {"site": "Pb", "mean": 3.03, "tensor": [[2.99, 0.08, 0], [-0.08, 2.99, 0], [0, 0, 3.12]]}, {"site": "Br", "mean": -1.31, "tensor": [[-1.03, 0.32, -0.23], [0.24, -1.55, 0.51], [-0.23, 0.51, -1.35]]}], "infrared_active_frequencies_cm-1": [36, 42, 46, 50, 56, 56, 62, 66, 67, 74, 75, 78, 93, 95, 99, 116, 116], "permittivity_that_each_adds": [0.01, 0.0, 0.06, 0.0, 0.19, 0.09, 0.0, 0.1, 0.03, 0.04, 1.33, 0.14, 0.0, 1.14, 0.83, 0.0, 0.23], "other_optical_frequencies_cm-1": [24, 39, 48, 49, 52, 53, 56, 58, 61, 64, 66, 72, 72, 77, 82, 86, 90, 92, 94, 108, 113, 115, 122, 132, 134], "highest_polar_longitudinal_frequency_cm-1": 142}, "ground_state": {"method": "r²SCAN+rVV10", "program": "dft", "energy_above_hull_meV_per_atom": 0, "magnetic_order": "none"}, "notes_on_the_results": {"notes": ["Of the 4.20 that the ions add to the mean permittivity, 1.33 comes from the vibration at 75 cm⁻¹ (kinetic energy 50% Rb and 43% Br), 1.14 from that at 95 cm⁻¹ (52% Br, 26% Pb and 21% Rb) and 0.83 from that at 99 cm⁻¹ (47% Br, 38% Pb and 15% Rb). The lowest vibration that adds 0.1 or more is at 56 cm⁻¹ (74% Br and 16% Rb), and adds 0.19. The polar vibrations' mean frequency, weighted by what each adds and taken over inverse squares, is 82 cm⁻¹. That leaves out those under 56 cm⁻¹, which together add only 0.07.", "The lowest optical vibration's kinetic energy is 51% Rb and 49% Br, and the highest one's 99% Br.", "The structure's symmetry forbids piezoelectricity."]}, "run_times": {"this_property": ["r²SCAN+rVV10 finite-difference Γ-point phonons with their ground state (22 atoms, 3×3×3 k-mesh): 93 s on 16 vCPUs (AMD EPYC).", "r²SCAN DFPT permittivity and Born charges with their ground state (22 atoms, 3×3×3 k-mesh, further k-points of its own for the field's response): 18 s on 16 vCPUs (AMD EPYC).", "Together these used 30 vCPU-minutes."]}}